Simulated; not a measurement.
{"formula": "LaN", "space_group": "Fm-3m", "property": "Seebeck coefficient against doping and temperature", "of": {"carriers": "holes"}, "method": {"name": "Boltzmann equation at a constant relaxation time, on r²SCAN's bands with spin–orbit coupling", "program": "The DFT code and BoltzTraP2 26.3.1", "known_error": "In our tests on six undoped semimetals at 300 K, it had the wrong sign in four, and missed the measured coefficients by 9 to 177 μV/K. In later tests with the DFT code on ScAs and WSi₂, whose bands overlap by over 1 eV, it had the right signs, and missed their small coefficients by up to 7 μV/K. In our tests on 18 doped crystals with gaps under 1 eV in r²SCAN, it missed 76 measured coefficients by 24 μV/K in the median, and nine in ten by under 100."}, "notes": ["BoltzTraP2 interpolated the bands from 165 k-points that symmetry leaves distinct, and misses further points near the edges by about 1 meV.", "The undoped values hang on the gap, and the coefficient above all on the assumption that electrons and holes have the same relaxation time.", "Each mass is that of one parabolic band with as many holes and the same conductivity or Seebeck coefficient. Those are of the holes alone, and count the undoped crystal's own among them.", "While one sign of carrier conducts, the coefficient depends on how the relaxation time changes with energy, and not on its length. The second set of values has scattering in proportion to the density of states, which in doped crystals missed measurements by more, nearly always falling short, and sometimes had the wrong sign.", "Doping only moves the Fermi level in the static crystal's bands, which is crude at 10²¹ per cm³. Phonon drag and polarons are left out, and whether the crystal can be so doped or so heated isn't calculated.", "The remaining notes are on the crystal's structure and ground state.", "A real form can lie above another if it is made at high pressure or temperature. DFT can also misrank two forms, as r²SCAN puts rutile above anatase, and hcp Co above bcc."], "caution": "Some of these results are doubtful; see the notes after them.", "structure": {"cell": {"a": 5.305}, "sites": [["La", "4a", 0, 0, 0], ["N", "4b", 0.5, 0.5, 0.5]], "relaxed_in": "r²SCAN", "starting_structure": "a measured one from the Crystallography Open Database"}, "values": {"net_doping_per_cm3": [1e+18, 1e+19, 1e+20, 1e+21], "seebeck_coefficient_microvolt_per_K": {"300 K": [-75, 252, 178, 69], "600 K": [-74, -33, 204, 130], "900 K": [-55, -43, 81, 176]}, "seebeck_coefficient_with_scattering_by_density_of_states_microvolt_per_K": {"300 K": [-219, 54, 114, 25], "600 K": [-158, -153, 11, 57], "900 K": [-134, -134, -109, 62]}, "conductivity_over_relaxation_time_1e18_per_ohm_m_s": {"300 K": [0.33, 0.51, 4.1, 37], "600 K": [3.1, 3.0, 4.5, 36], "900 K": [8.4, 8.2, 8.1, 34]}, "undoped_seebeck_coefficient_microvolt_per_K": {"300 K": -131, "600 K": -78, "900 K": -57}, "undoped_seebeck_coefficient_with_scattering_by_density_of_states_microvolt_per_K": {"300 K": -231, "600 K": -158, "900 K": -134}, "undoped_conductivity_over_relaxation_time_1e18_per_ohm_m_s": {"300 K": 0.36, "600 K": 3.1, "900 K": 8.4}, "undoped_carriers_of_each_sign_per_cm3": {"300 K": 2.3e+18, "600 K": 2.3e+19, "900 K": 6.9e+19}, "fermi_level_below_the_valence_band_top_eV": {"300 K": [-0.07, -0.03, 0.04, 0.19], "600 K": [-0.09, -0.08, -0.01, 0.17], "900 K": [-0.12, -0.11, -0.06, 0.13]}, "conductivity_mass_in_electron_masses": {"300 K": [0.66, 0.66, 0.69, 0.77], "600 K": [0.73, 0.73, 0.74, 0.79], "900 K": [0.79, 0.79, 0.79, 0.84]}, "seebeck_mass_in_electron_masses": {"300 K": [1.6, 1.6, 1.7, 2.4], "600 K": [2.0, 2.0, 2.0, 2.5], "900 K": [2.4, 2.4, 2.4, 2.7]}, "highest_power_factor_over_relaxation_time_1e10_W_per_m_K2_s": {"300 K": 17, "600 K": 60, "900 K": 110}, "doping_at_that_power_factor_per_cm3": {"300 K": 1e+21, "600 K": 1e+21, "900 K": 1e+21}, "seebeck_coefficient_at_that_power_factor_microvolt_per_K": {"300 K": 69, "600 K": 130, "900 K": 176}, "with_a_coefficient_of_at_least_100_microvolt_per_K": {"highest_power_factor_over_relaxation_time_1e10_W_per_m_K2_s": {"300 K": 15}, "doping_at_that_power_factor_per_cm3": {"300 K": 4e+20}, "seebeck_coefficient_at_that_power_factor_microvolt_per_K": {"300 K": 100}}, "gap_of_these_bands_eV": 0.12}, "ground_state": {"method": "r²SCAN", "program": "dft", "energy_above_hull_meV_per_atom": 12, "magnetic_order": "none"}, "notes_on_the_results": {"notes": ["The undoped crystal's own electrons and holes change the coefficient by 10 μV/K or more up to 10¹⁹ per cm³ at 300 K, up to 10²⁰ at 600 K and up to 10²⁰ at 900 K, and the second set's often at heavier doping and lower temperature too. Those values, of which some even have their sign reversed, hang on the gap, and on giving electrons and holes the same relaxation time. r²SCAN usually makes a gap too narrow. HSE06 gives these bands a gap of 0.65 eV.", "The bands have a gap of 0.12 eV, against a gap of 0.20 eV without spin–orbit coupling. A narrow gap or an overlap can change much with the method, and these results with it. r²SCAN puts empty f bands too low and filled ones too high, so these results would be unreliable if the narrow f bands of La lay near a band edge, which this calculation doesn't tell.", "Within 0.3 eV of their top, the valence bands have maxima at X (3 valleys) and at X (3 valleys, 0.19 eV lower). Valleys with a barrier of under 15 meV between them count as one.", "The highest power factor is sought among the dopings of 10¹⁷ to 10²¹ per cm³ that give the coefficient the carriers' own sign, and leave the Fermi level within 0.5 eV of the gap. At 300, 600 and 900 K it is still rising at one of those limits. At 300 K its coefficient is under 100 μV/K in size, so the carriers' own conduction of heat would leave a poor thermoelectric.", "The remaining notes are on the crystal's structure and ground state.", "The crystal lies 12 meV per atom above another structure of this formula, one from our own calculations in space group I4mm.", "In r²SCAN, a gap as narrow as this crystal's is often half the real one, or less."]}, "run_times": {"this_property": ["r²SCAN+SOC single point with band energies, 4 runs (2 atoms, 8×8×8 k-mesh): from 6 s (bands at 45 k-points) to 7 s (bands at 63 k-points) on 4 vCPUs (AMD EPYC), summing to 26 s.", "BoltzTraP2, band interpolation and Boltzmann transport (2 atoms, 4 bands, 165 irreducible k-points): 20 s on 4 vCPUs (AMD EPYC).", "BoltzTraP2, band interpolation and search for valleys (2 atoms, 4 bands, 165 irreducible k-points): 21 s on 4 vCPUs (AMD EPYC).", "Together these used 4.5 vCPU-minutes."]}}